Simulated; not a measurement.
{"formula": "LiBaMg2AlSi3O10F2", "space_group": "P1", "property": "relaxed structure and formation energy", "method": {"name": "r²SCAN", "program": "dft", "known_error": "On oxides and halides in our tests, it missed measured formation enthalpies by 0.07 eV per atom and volumes by 1% on average. Its competing phases and elements may have used any of our builds. Put on one zero, their energies agreed within 0.13 meV per atom in nine of ten, but about one magnetic run in fifty ended in another state."}, "notes": ["The hull is built from a list of measured and predicted phases of these elements, in the same method. Most of those were relaxed by a learned potential and then loosely by DFT, which in a few left the potential's cell as it was.", "A label such as Mg1 counts that element's sites, in the structure's order.", "Our list of phases has no other structure of this formula, so none was compared.", "The gap in r²SCAN is typically 20 to 30% too narrow, by our tests."], "values": {"formation_energy_eV_per_atom": -3.226, "energy_above_hull_meV_per_atom": 7, "cohesive_energy_eV_per_atom": 5.97, "band_gap_eV": 5.25, "gap_is_direct": false, "least_direct_gap_eV": 5.28, "density_g_per_cm3": 3.51, "volume_Å3_per_atom": 11.88, "magnetic_order": "none", "dimensions_of_bonding": 3, "is_polar": true, "nearest_neighbours_Å": {"Si–O": 1.57, "Al–O": 1.68, "Li–O": 1.96, "Mg–O": 1.98, "Mg–F": 2.0, "Ba–O": 2.72}, "neighbours": {"Li": "4 O at 1.96 to 2.19 Å and 2 F at 2.07 and 2.23 Å [LiO₄F₂ octahedron, uneven bonds, angles 84 to 101°]", "Ba": "12 O (3 at 2.72 to 2.73 and 9 at 3.15 to 3.21 Å)", "Mg1 and Mg2": "4 O at 1.98 to 2.10 Å and 2 F at 2.00 to 2.04 Å [MgO₄F₂ octahedron, angles 83 to 98°]", "Al": "4 O (1 at 1.68, 1 at 1.75 and 2 at 1.76 Å) [AlO₄ tetrahedron, angles 102 to 117°]", "Si1, Si2 and Si3": "4 O at 1.57 to 1.66 Å [SiO₄ tetrahedron, angles 104 to 115°]", "O1, O3 and O6": "2 Si at 1.66 Å (131 to 133° apart) and 2 Ba at 3.16 to 3.21 Å", "O2, O4 and O9": "1 Si at 1.57 to 1.60 Å, 2 Mg at 2.07 to 2.10 Å and 1 Li at 2.12 to 2.19 Å", "O5, O8 and O10": "1 Si at 1.63 to 1.64 Å, 1 Al at 1.75 to 1.76 Å (Si–O–Al 126 to 127°) and 2 Ba (1 at 2.72 to 2.73 and 1 at 3.15 to 3.19 Å)", "O7": "1 Al at 1.68 Å, 1 Li at 1.96 Å and 2 Mg at 1.98 and 1.99 Å", "F1 and F2": "2 Mg at 2.00 to 2.04 Å and 1 Li at 2.07 to 2.23 Å"}, "shortest_distances_of_other_pairs_Å": {"Li–Mg": 2.99, "Mg–Mg": 3.01, "Si–Si": 3.02, "Al–Si": 3.03, "Li–Al": 3.09, "Mg–Al": 3.17, "Li–Si": 3.23, "Mg–Si": 3.23, "Ba–Si": 3.62, "Ba–Al": 3.68}, "lowest_mixture_of_other_formulas": [{"formula": "MgSiO3", "space_group": "P2_1/c", "share_of_atoms": 0.5, "formation_energy_eV_per_atom": -3.069, "structure_is_from": "the Materials Project"}, {"formula": "BaAl2Si2O8", "space_group": "P2_1/c", "share_of_atoms": 0.325, "formation_energy_eV_per_atom": -3.278, "structure_is_from": "the Materials Project"}, {"formula": "LiBaF3", "space_group": "Pm-3m", "share_of_atoms": 0.125, "formation_energy_eV_per_atom": -3.796, "structure_is_from": "the Materials Project"}, {"formula": "LiF", "space_group": "Fm-3m", "share_of_atoms": 0.05, "formation_energy_eV_per_atom": -3.171, "structure_is_from": "the Materials Project"}], "energy_above_that_mixture_meV_per_atom": 7}, "structure": {"cell": {"a": 5.245, "b": 5.255, "c": 10.095, "alpha": 95.49, "beta": 94.71, "gamma": 119.79}, "sites": [["Li", "1a", 0.0058, 0.0049, 0.0035], ["Ba", "1a", 0.5022, 0.496, 0.4747], ["Mg", "1a", 0.3467, 0.671, 0.9971], ["Mg", "1a", 0.6745, 0.3353, 0.9986], ["Al", "1a", 0.7678, 0.0913, 0.2641], ["Si", "1a", 0.104, 0.7593, 0.2734], ["Si", "1a", 0.2501, 0.9139, 0.7234], ["Si", "1a", 0.9179, 0.2508, 0.7232], ["O", "1a", 0.0599, 0.057, 0.6569], ["O", "1a", 0.0479, 0.6983, 0.1127], ["O", "1a", 0.0627, 0.5582, 0.6539], ["O", "1a", 0.3036, 0.9615, 0.8812], ["O", "1a", 0.4496, 0.8979, 0.3409], ["O", "1a", 0.5619, 0.06, 0.6561], ["O", "1a", 0.7038, 0.0351, 0.0947], ["O", "1a", 0.9185, 0.4613, 0.3417], ["O", "1a", 0.9723, 0.313, 0.881], ["O", "1a", 1.0126, 0.9928, 0.34], ["F", "1a", 0.3879, 0.3836, 0.1025], ["F", "1a", 0.6143, 0.6003, 0.882]], "relaxed_in": "r²SCAN", "before_relaxation": {"source": "a calculated one from the Materials Project", "space_group": "P1", "cell": {"a": 5.307, "b": 5.318, "c": 10.296, "alpha": 95.56, "beta": 94.66, "gamma": 119.83}, "sites": [["Li", "1a", 0, 0, 0], ["Ba", "1a", 0.4988, 0.4925, 0.4677], ["Mg", "1a", 0.3467, 0.6716, 0.9964], ["Mg", "1a", 0.6758, 0.336, 0.9972], ["Al", "1a", 0.7661, 0.0927, 0.2618], ["Si", "1a", 0.1034, 0.7602, 0.2728], ["Si", "1a", 0.2497, 0.9092, 0.7235], ["Si", "1a", 0.9167, 0.2468, 0.7236], ["O", "1a", 0.0432, 0.037, 0.6586], ["O", "1a", 0.0491, 0.6977, 0.1134], ["O", "1a", 0.0774, 0.5535, 0.6546], ["O", "1a", 0.3067, 0.9598, 0.8798], ["O", "1a", 0.4501, 0.9154, 0.3409], ["O", "1a", 0.561, 0.0709, 0.6563], ["O", "1a", 0.7019, 0.0368, 0.094], ["O", "1a", 0.9321, 0.462, 0.3417], ["O", "1a", 0.9727, 0.313, 0.8801], ["O", "1a", 0.995, 0.9787, 0.3387], ["F", "1a", 0.3817, 0.3769, 0.0978], ["F", "1a", 0.626, 0.6104, 0.8859]]}}, "notes_on_the_results": {"notes": ["DFT reaches this structure both by itself and after a learned potential has taken the relaxation's first steps. No distortion of lower symmetry was looked for, except any that an order of spins or orbitals brings, so the crystal may be unstable against one.", "Through its 4 O and 2 F, Li shares edges with 6 Mg, and corners with 1 Al and 3 Si. Through its 12 O, Ba shares edges with 6 Ba, 3 Al and 9 Si. Through its 4 O and 2 F, each Mg shares edges with 3 Li and 3 Mg, and corners with 1 Al and 3 Si. Through its 4 O, Al shares edges with 3 Ba, and corners with 1 Li, 2 Mg and 3 Si. Through its 4 O, Si1 shares edges with 3 Ba, and corners with 1 Li, 2 Mg and 3 Al. Through their 4 O, Si2 and Si3 each share edges with 3 Ba, and corners with 1 Li, 2 Mg and 3 Si (Si–O–Si 131 to 133°).", "The formation energy is relative to bcc Li, bcc Ba, hcp Mg, fcc Al, diamond Si, O₂ molecules and F₂ molecules.", "No moments survive from a start with parallel spins.", "The band gap is indirect, from a point near k = (−0.29, 0.55, 0.16) to Γ. The least direct gap lies at Γ. Here k is in the reciprocal axes of the conventional cell."]}, "run_times": {"relaxation_and_ground_state": ["The learned potential PET-MAD, first guess at the structure, which DFT may not use (20 atoms): 19 s on 4 vCPUs (AMD EPYC).", "r²SCAN single point, 3 runs (20 atoms): from 21 s (40 k-points, spin-polarised) to 43 s (196 k-points) on 4 vCPUs, summing to 1.7 min.", "r²SCAN relaxation, 2 runs (20 atoms): 22 s (32 k-points, 6 steps) and 47 s (60 k-points, 8 steps) on 4 vCPUs (AMD EPYC 9R45).", "r²SCAN single point with band energies, 2 runs (20 atoms, 60 k-points): 46 s (bands at 31 k-points) and 57 s (bands at 139 k-points) on 4 vCPUs.", "Together these used 19 vCPU-minutes."]}}